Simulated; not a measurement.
{"formula": "RbMnCl3·2H2O", "space_group": "P-1", "property": "electric field gradients and quadrupole couplings", "method": {"name": "r²SCAN+U (U = 1.7 eV on Mn)", "program": "dft", "known_error": "In our tests on 74 crystals, none a known magnet or with a U, 83 quadrupole couplings lay typically 10% from the measured ones, but small ones can be far off, and in four salts with nearly degenerate d orbitals Fe's Mössbauer splittings were mostly 1.6 to 3 times too large."}, "notes": ["The gradients are for atoms at rest. Vzz is the tensor's principal value of largest size. A coupling is the size of eQVzz/h, for the isotope's tabulated quadrupole moment Q (Stone, IAEA, INDC(NDS)-0833, 2021). A site's number counts its element's sites in the structure's order.", "The gradients are those of the magnetic state, whose order, uneven filling of the orbitals or slight distortion can give a site a gradient or an asymmetry that the structure's symmetry forbids. Where it makes a site's atoms differ, the largest is given. An NQR line leaves out the hyperfine field of that order, which would split it.", "Our tests had no ²H. Where water or a CH₃, NH₃ or NH₄ group turns, a measured coupling is an average, and can be far smaller.", "The remaining notes are on the crystal's structure and ground state.", "In our tests on five chlorides and bromides, the gap in r²SCAN with a U was up to 1.5 eV too narrow.", "r²SCAN+U can choose the wrong magnetic order, or give one to a crystal that really has none."], "caution": "The crystal's structure or ground state is in some doubt; see the notes after the results.", "values": {"sites": {"Rb": {"Vzz_1e21_V_per_m2": 2.73, "asymmetry": 0.73, "isotope": "87Rb", "quadrupole_coupling_size_MHz": 8.8, "highest_NQR_line_MHz": 4.78}, "Mn": {"Vzz_1e21_V_per_m2": -1.73, "asymmetry": 0.37, "isotope": "55Mn", "quadrupole_coupling_size_MHz": 13.8, "highest_NQR_line_MHz": 4.04}, "O1": {"Vzz_1e21_V_per_m2": -15.3, "asymmetry": 0.65, "isotope": "17O", "quadrupole_coupling_size_MHz": 9.49, "highest_NQR_line_MHz": 2.66}, "O2": {"Vzz_1e21_V_per_m2": -15.4, "asymmetry": 0.64, "isotope": "17O", "quadrupole_coupling_size_MHz": 9.53, "highest_NQR_line_MHz": 2.67}, "H1": {"Vzz_1e21_V_per_m2": 3.69, "asymmetry": 0.14, "isotope": "2H", "quadrupole_coupling_size_MHz": 0.255, "highest_NQR_line_MHz": 0.2}, "H2": {"Vzz_1e21_V_per_m2": 3.66, "asymmetry": 0.14, "isotope": "2H", "quadrupole_coupling_size_MHz": 0.253, "highest_NQR_line_MHz": 0.198}, "H3": {"Vzz_1e21_V_per_m2": 3.86, "asymmetry": 0.13, "isotope": "2H", "quadrupole_coupling_size_MHz": 0.266, "highest_NQR_line_MHz": 0.208}, "H4": {"Vzz_1e21_V_per_m2": 3.85, "asymmetry": 0.13, "isotope": "2H", "quadrupole_coupling_size_MHz": 0.266, "highest_NQR_line_MHz": 0.208}, "Cl1": {"Vzz_1e21_V_per_m2": -5.09, "asymmetry": 0.55, "Vzz_axis": "at 67° to the line to its nearest atom, an H", "isotope": "35Cl", "quadrupole_coupling_size_MHz": 10.0, "highest_NQR_line_MHz": 5.27}, "Cl2": {"Vzz_1e21_V_per_m2": 3.99, "asymmetry": 0.7, "Vzz_axis": "towards a neighbouring Mn", "isotope": "35Cl", "quadrupole_coupling_size_MHz": 7.89, "highest_NQR_line_MHz": 4.25}, "Cl3": {"Vzz_1e21_V_per_m2": 5.4, "asymmetry": 0.61, "Vzz_axis": "at 38° to the line to its nearest atom, an H", "isotope": "35Cl", "quadrupole_coupling_size_MHz": 10.7, "highest_NQR_line_MHz": 5.66}}}, "structure": {"cell": {"a": 6.57, "b": 7.039, "c": 8.996, "alpha": 91.42, "beta": 108.14, "gamma": 113.24}, "sites": [["Rb", "2i", 0.235, 0.4219, 0.1791], ["Mn", "2i", 0.0054, 0.1689, 0.6707], ["O", "2i", 0.2232, 0.032, 0.8222], ["O", "2i", 0.2274, 0.7194, 0.4944], ["H", "2i", 0.2438, 0.0172, 0.9328], ["H", "2i", 0.2141, 0.6686, 0.5926], ["H", "2i", 0.3632, 0.0333, 0.8059], ["H", "2i", 0.3941, 0.7727, 0.5078], ["Cl", "2i", 0.2614, 0.2075, 0.5022], ["Cl", "2i", 0.2481, 0.5354, 0.818], ["Cl", "2i", 0.2533, 0.9204, 0.1616]], "relaxed_in": "r²SCAN+U (U = 1.7 eV on Mn)", "starting_structure": "a calculated one from the Alexandria database"}, "ground_state": {"method": "r²SCAN+U", "program": "dft", "energy_above_hull_meV_per_atom": 0, "magnetic_order": "antiferromagnetic"}, "notes_on_the_results": {"notes": ["By Löwdin's projections, Cl1's p orbital along the axis of Vzz holds 1.95 electrons, and the two across it 1.87 each on average; Cl2's p orbital along the axis of Vzz holds 1.87 electrons, and the two across it 1.92 each on average; Cl3's p orbital along the axis of Vzz holds 1.84 electrons, and the two across it 1.93 each on average. These counts move charge from anions to cations, so they compare only between sites with like neighbours, and to about 0.03 electron. In our tests an imbalance of under 0.2 electron followed the gradient poorly.", "The remaining notes are on the crystal's structure and ground state.", "The crystal's relaxation moved far from the starting structure."]}, "run_times": {"this_property": ["r²SCAN+U single point with electric field gradients (44 atoms, 72 k-points, spin-polarised): 91 s on 16 vCPUs (Intel Xeon).", "r²SCAN+U single point (44 atoms, 72 k-points, spin-polarised): 96 s on 16 vCPUs (Intel Xeon).", "Together these used 50 vCPU-minutes."]}}